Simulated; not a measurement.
{"formula": "Gd3ReO7", "space_group": "Cmcm", "property": "band gap", "method": {"name": "HSE06, without phonons or spin–orbit coupling", "program": "dft", "known_error": "In our one test on a magnet of a 4d or 5d metal HSE06's gap was about 2 eV wider than the measured one, and in 44 magnetic insulators of 3d metals it missed by 0.7 eV on average."}, "notes": ["Spin–orbit coupling, which is left out, may change this gap.", "Coordinates of k are in the reciprocal axes of the conventional cell.", "The remaining notes are on the crystal's structure and ground state.", "The magnetic orders were compared without spin–orbit coupling, which is strong on Re, and can change which is lowest.", "r²SCAN can choose the wrong magnetic order, or give one to a crystal that really has none."], "caution": "Some of these results are doubtful; see the notes after them.", "structure": {"cell": {"a": 10.603, "b": 7.307, "c": 7.51}, "sites": [["Gd", "4a", 0, 0, 0], ["Gd", "8g", 0.2237, 0.2976, 0.25], ["Re", "4b", 0, 0.5, 0], ["O", "4c", 0, 0.4163, 0.25], ["O", "8g", 0.1318, 0.0223, 0.25], ["O", "16h", 0.1276, 0.3118, 0.5376]], "relaxed_in": "r²SCAN", "starting_structure": "a measured one from the Crystallography Open Database"}, "values": {"band_gap_eV": 1.63, "gap_type": "indirect, but nearly direct", "valence_top_at": "zone-boundary point k = (0, 0, 0.5)", "conduction_bottom_at": "Γ", "least_direct_gap_eV": 1.65, "least_direct_gap_at": "zone-boundary point k = (0, 0, 0.5)", "band_gap_with_spin_orbit_eV": null}, "ground_state": {"method": "r²SCAN", "program": "dft", "energy_above_hull_meV_per_atom": 30, "band_gap_eV": 0.42, "band_gap_with_spin_orbit_eV": 0.33, "magnetic_order": "antiferromagnetic", "kind_of_order_is_decided_in_this_method": false}, "notes_on_the_results": {"notes": ["HSE06 can hold up moments and open a false gap in a compound of a 4d or 5d metal that is really a metal, as many ruthenates and molybdates are.", "HSE06 with spin–orbit coupling isn't set up here for magnets. The change that the coupling makes in r²SCAN would leave a gap of 1.53 eV, but what it does to this partly filled shell there needn't hold in HSE06.", "The remaining notes are on the crystal's structure and ground state.", "The magnetic order is undecided, since the lowest states are too close to rank with confidence.", "The gap depends on the order: in r²SCAN and on the same k-points, another state, with a net moment of 7.0 μB per formula unit, has a gap that is 0.06 eV narrower."]}, "run_times": {"this_property": ["HSE06 single point with band energies (22 atoms, 36 k-points, bands at 4 k-points, spin-polarised): 3.1 min on 16 vCPUs (AMD EPYC)."]}}